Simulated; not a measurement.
{"formula": "Sc2S3", "space_group": "C2/c", "property": "phonon spectrum", "method": {"name": "harmonic phonons by finite displacements in r²SCAN", "program": "The DFT code for the forces and phonopy 4.13 for the interpolation, with our own scripts for the force constants and sums", "known_error": "In our tests of r²SCAN on insulators without moments, the highest optical frequency at Γ, without any longitudinal shift, was typically 1.3% from the measured one (91 crystals) and the entropy at 298 K 1.2% (62), with nine in ten within about 6 and 4%, but one soft polar mode was 30% too low."}, "notes": ["The force constants are from frozen waves at 6 distinct wavevectors, on a superlattice that is at least 12 Å across.", "The LO–TO splitting is from Born charges and ε∞ found by perturbation theory with r²SCAN.", "The optical frequencies at Γ are without the shift of the longitudinal modes.", "The sums over the modes are given whether or not the crystal survives to each temperature, and leave out anharmonicity and thermal expansion.", "An instability between the calculated wavevectors could be missed, as could a weak one to a uniform strain.", "The Debye temperature is that of a Debye spectrum with the same mean frequency, and can lie far from the usual one, which rests on the sound waves.", "The dispersion's lines are in the reciprocal axes of the conventional cell, and run from Γ up to the wave that doubles the primitive cell. A point with * is interpolated, which is least sure for the lowest branches, and can make a real mode imaginary. At ζ = 0 the longitudinal modes have their shift for that direction.", "Wavevectors q are in the reciprocal axes of the conventional cell. After ≡ comes the shortest equivalent one.", "The remaining notes are on the crystal's structure and ground state.", "The gap in r²SCAN is typically 20 to 30% too narrow, by our tests."], "caution": "The crystal's structure or ground state is in some doubt; see the notes after the results.", "values": {"has_imaginary_modes": false, "highest_frequency_cm-1": 408, "optical_frequencies_at_gamma_cm-1": [117, 135, 150, 151, 156, 164, 168, 191, 192, 215, 234, 236, 237, 247, 253, 256, 260, 270, 274, 275, 293, 294, 317, 318, 327, 346, 360], "highest_longitudinal_frequency_at_gamma_cm-1": 408, "frequencies_at_zone_boundary_cm-1": {"q = (1/2, 1/2, 0)": [69, 92, 121, 134, 135, 140, 142, 144, 167, 171, 173, 193, 215, 228, 232, 244, 247, 249, 260, 267, 274, 282, 283, 292, 312, 313, 331, 339, 370, 374], "q = (1, 0, 0) ≡ (0, 1, 0)": [79, 92, 122, 129, 130, 134, 142, 144, 157, 163, 173, 193, 214, 228, 230, 232, 245, 257, 258, 267, 269, 278, 281, 294, 300, 320, 323, 360, 360, 396], "q = (0, 0, 1/2)": [90, 90, 120, 120, 139, 139, 155, 155, 161, 161, 175, 175, 225, 225, 237, 237, 241, 241, 261, 261, 276, 276, 300, 300, 318, 318, 319, 319, 396, 396], "q = (1/2, 1/2, 1/2)": [105, 109, 111, 118, 122, 123, 143, 144, 160, 165, 174, 192, 212, 224, 233, 237, 241, 250, 263, 266, 272, 277, 284, 295, 296, 311, 330, 350, 370, 374], "q = (1, 0, 1/2) ≡ (0, 1, 1/2)": [105, 105, 115, 115, 128, 128, 145, 145, 169, 169, 178, 178, 217, 217, 249, 249, 253, 253, 267, 267, 279, 279, 280, 280, 307, 307, 332, 332, 361, 361]}, "dispersion_cm-1": {"(ζ, 0, 0)": {"ζ = 0": [0, 0, 0, 118, 135, 150, 156, 162, 164, 170, 191, 192, 215, 235, 237, 243, 247, 253, 256, 270, 270, 274, 293, 293, 308, 318, 327, 346, 360, 403], "ζ = 1/2*": [93, 96, 108, 127, 132, 134, 150, 151, 156, 163, 173, 191, 221, 233, 233, 245, 251, 253, 257, 261, 278, 278, 285, 291, 308, 318, 334, 343, 345, 389], "ζ = 1": [79, 92, 122, 129, 130, 134, 142, 144, 157, 163, 173, 193, 214, 228, 230, 232, 245, 257, 258, 267, 269, 278, 281, 294, 300, 320, 323, 360, 360, 396]}, "(0, ζ, 0)": {"ζ = 0": [0, 0, 0, 117, 135, 151, 156, 156, 164, 168, 192, 212, 215, 234, 236, 245, 252, 253, 256, 260, 270, 274, 275, 293, 317, 317, 327, 346, 360, 408], "ζ = 1/2*": [51, 63, 95, 118, 136, 143, 148, 150, 157, 168, 170, 191, 220, 234, 240, 244, 247, 249, 264, 266, 270, 272, 280, 293, 316, 323, 324, 347, 356, 403], "ζ = 1": [79, 92, 122, 129, 130, 134, 142, 144, 157, 163, 173, 193, 214, 228, 230, 232, 245, 257, 258, 267, 269, 278, 281, 294, 300, 320, 323, 360, 360, 396]}, "(0, 0, ζ)": {"ζ = 0": [0, 0, 0, 117, 135, 150, 152, 156, 164, 175, 191, 192, 215, 234, 237, 247, 253, 255, 256, 270, 272, 274, 293, 293, 314, 318, 327, 346, 360, 403], "ζ = 1/4*": [50, 60, 93, 122, 131, 143, 149, 153, 160, 167, 179, 197, 218, 234, 238, 240, 246, 255, 259, 266, 268, 285, 287, 302, 316, 317, 324, 325, 381, 402], "ζ = 1/2": [90, 90, 120, 120, 139, 139, 155, 155, 161, 161, 175, 175, 225, 225, 237, 237, 241, 241, 261, 261, 276, 276, 300, 300, 318, 318, 319, 319, 396, 396]}}, "density_of_states": {"bin_width_cm-1": 25, "percent_of_modes": [0, 0, 1, 4, 8, 12, 9, 6, 4, 14, 13, 10, 8, 5, 4, 3, 0]}, "mean_frequency_cm-1": 226, "mean_frequency_by_element_cm-1": {"Sc": 208, "S": 237}, "debye_temperature_of_the_mean_frequency_K": 433, "widest_gap_cm-1": 0, "zero_point_energy_meV_per_atom": 42.0, "vibrational_free_energy_meV_per_atom": {"50 K": 42, "100 K": 40, "200 K": 27, "298 K": 5, "600 K": -106, "1000 K": -311}, "vibrational_entropy_J_per_K_mol_atoms": {"50 K": 1.4, "100 K": 6.5, "200 K": 17.7, "298 K": 26.2, "600 K": 42.6, "1000 K": 55.2}, "isochoric_heat_capacity_J_per_K_mol_atoms": {"50 K": 3.7, "100 K": 11.8, "200 K": 19.8, "298 K": 22.4, "600 K": 24.3, "1000 K": 24.7}, "isochoric_specific_heat_at_298_K_J_per_g_K": 0.602, "mean_on_site_force_constant_N_per_m": {"Sc": 134, "S": 118}, "rms_displacement_along_one_axis_at_298_K_Å": {"Sc": 0.085, "S": 0.087}, "rms_displacement_along_one_axis_at_0_K_Å": {"Sc": 0.047, "S": 0.051}, "rms_displacement_by_axis_at_298_K_Å": {"Sc": {"a": 0.089, "b": 0.085, "c": 0.084}, "S": {"a": 0.087, "b": 0.09, "c": 0.084}}}, "measured": ["Measured on Sc2S3 (Fddd): standard entropy 29.5 cal/(mol K), or 24.7 J/(K·mol of atoms) (298 K).", "Measured on Sc2S3 (Fddd): standard entropy 29.5 cal/(mol K) (298 K)."], "structure": {"cell": {"a": 6.487, "b": 10.964, "c": 6.362, "beta": 109.91}, "sites": [["Sc", "4e", 0, 0.2435, 0.25], ["Sc", "4e", 0, 0.588, 0.25], ["S", "4c", 0.25, 0.25, 0], ["S", "8f", 0.2307, 0.4117, 0.5001]], "relaxed_in": "r²SCAN", "starting_structure": "a calculated one from the Alexandria database"}, "ground_state": {"method": "r²SCAN", "program": "dft", "energy_above_hull_meV_per_atom": 29, "magnetic_order": "none"}, "notes_on_the_results": {"notes": ["The zone's boundary is listed only where a wave doubles the cell. The softest mode there has 55% of its kinetic energy on Sc and 45% on S.", "The spectrum has no gap wider than 6 cm⁻¹.", "The remaining notes are on the crystal's structure and ground state.", "The crystal lies 29 meV per atom above another structure of this formula, one from the Materials Project in space group Fddd."]}, "run_times": {"this_property": ["r²SCAN single point, 21 runs (10 atoms, 128 k-points): 21 to 30 s each on 4 vCPUs (AMD EPYC), summing to 8.2 min.", "r²SCAN single point, 59 runs (20 atoms, 64 k-points): 10 to 20 s each on 16 vCPUs (AMD EPYC), summing to 15 min.", "r²SCAN DFPT permittivity and Born charges with their ground state (10 atoms, 5×5×5 k-mesh, further k-points of its own for the field's response): 28 s on 16 vCPUs (AMD EPYC).", "phonopy, phonon spectrum and thermal properties from given force constants (10 atoms): 4 s on 4 vCPUs (AMD EPYC).", "phonopy, phonon density of states from given force constants (10 atoms): 2 s on 4 vCPUs (AMD EPYC).", "phonopy, phonon dispersion from given force constants (10 atoms): 2 s on 4 vCPUs (AMD EPYC).", "Together these used 4.6 vCPU-hours."]}}